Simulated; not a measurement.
{"formula": "CsAgMn2I8", "space_group": "R-3", "property": "orbital make-up of the electronic states", "method": {"name": "r²SCAN+U+rVV10 (U = 1.7 eV on Mn), with Löwdin's projections of the states", "program": "our DFT code", "known_error": "In our tests on eleven compounds of Cr to Ni, VASP's U, which acts on other orbitals than our DFT code's, gave the d states 1 to 9 points more of the valence edge, in one made the lowest empty state another band's, and moved the d states' centre up by up to 0.4 eV and the anion's p down by up to 0.6 in the five where those were compared, while another choice of orbitals often changes a share by 10 to 60% of itself."}, "notes": ["Our DFT code projects the states on free atoms' orbitals, made orthogonal by Löwdin's method, and our own script averages over energy, so counts and shares are approximate.", "A shell's centre is the mean energy of the middle 80% of its filled states, over all its element's atoms, and its marks are the means around their 10% and 90% points. Its count includes its share of the bonds, so a formally empty shell has one too.", "Energies are from the Fermi level, and states are counted down to −12 eV, or −17 for Cs 5p and I 5p. A shell may have gaps between its marks, so its centre is a mean and needn't be a level. Weight in a distant band can pull a mark far out, and the centre too.", "The U lowers the filled states of the shell that it acts on and raises the empty ones, so these figures depend on its size.", "Densities of states are of both spins, and are converged to about 5%, except beside narrow peaks and in dips. Those at the Fermi level are averaged over about 0.1 eV, so beside a steep edge they take in its tail.", "The empty d shell of Cs isn't projected on, though those of Ca, Sr and Ba are. So the other atoms' figures take in part of that weight, and can read up to about a fifth higher than they would beside one of those three.", "The rest of the states lies in shells that aren't named, such as most elements' outer s, or in no orbital, as between the atoms. Most metals' empty p shells aren't projected on, so their neighbours' counts and shares take in part of that weight.", "These states are calculated without spin–orbit coupling, which would split Cs 5p and I 5p.", "The remaining notes are on the crystal's structure and ground state.", "r²SCAN+U+rVV10 can choose the wrong magnetic order, or give one to a crystal that really has none."], "caution": "The crystal's structure or ground state is in some doubt; see the notes after the results.", "structure": {"cell": {"a": 7.189, "c": 31.008}, "sites": [["Cs", "3a", 0, 0, 0], ["Ag", "3b", 0, 0, 0.5], ["Mn", "6c", 0, 0, 0.2465], ["I", "6c", 0, 0, 0.3322], ["I", "18f", 0.0284, 0.3416, 0.5554]], "relaxed_in": "r²SCAN+U+rVV10 (U = 1.7 eV on Mn)", "starting_structure": "a calculated one from the Alexandria database"}, "values": {"filled_shells": {"Cs 5p": {"electrons_per_atom": 6.0, "centre_eV": -7.67, "lower_mark_eV": -7.7, "upper_mark_eV": -7.6}, "Ag 4d": {"electrons_per_atom": 9.7, "centre_eV": -3.75, "lower_mark_eV": -4.4, "upper_mark_eV": -2.1}, "Mn 3d": {"electrons_per_atom": 5.3, "centre_eV": -3.84, "lower_mark_eV": -4.4, "upper_mark_eV": -1.6}, "I 5p": {"electrons_per_atom": 5.4, "centre_eV": -1.71, "lower_mark_eV": -3.7, "upper_mark_eV": -0.5}}, "states_at_the_fermi_level_per_eV_per_atom": 0.55, "mean_states_per_eV_per_atom_in_ranges_from_the_fermi_level": {"−1.5 to 0 eV": 1.26, "−0.3 to 0 eV": 0.61, "0 to 0.3 eV": 0.5, "0 to 1.5 eV": 0.11}, "shares_at_the_fermi_level_percent": {"I 5p": 88, "Ag 4d": 5, "Mn 3d": 5, "the rest": 2}, "states_at_the_fermi_level_per_eV_per_atom_of_its_element": {"Ag 4d": 0.36, "Mn 3d": 0.16, "I 5p": 0.73}}, "ground_state": {"method": "r²SCAN+U+rVV10", "program": "our DFT code", "energy_above_hull_meV_per_atom": 106, "magnetic_order": "ferromagnetic"}, "notes_on_the_results": {"notes": ["Within 1.5 eV of the Fermi level the density of states, per eV and atom and averaged over about 0.1 eV, is highest (1.70) at −0.75 eV. It stays above half of that from −2.33 to −0.28 eV, which reaches beyond those 1.5 eV. Within 1.5 eV of the Fermi level it is lowest (0.000) at the upper end of that range.", "The remaining notes are on the crystal's structure and ground state.", "The Mn ions lie on a symmetry axis and, by a rough count from the net moment, may have their d level partly filled. Uniform strains that split it led to no clearly lower state, but no run started from a Jahn–Teller distortion that alternates from ion to ion. So r²SCAN+U+rVV10 could have missed a gap that needs such a distortion, or an order of the orbitals or charges.", "The electrons with a U may settle in several states, and this is the lowest that a search found in this cell.", "The crystal comes out as a metal with its U, which suits insulators: a U favours moments, and an order of charges or orbitals that would open a gap can be missed."]}, "run_times": {"this_property": ["Our DFT code, r²SCAN+U+rVV10 single point with density of states (12 atoms, 6×6×6 k-mesh, 11×11×11 k-mesh for the density of states, spin-polarised): 7.4 min on 16 vCPUs (Intel Xeon)."]}}